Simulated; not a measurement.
{"formula": "La3MoO7", "space_group": "Pmn2_1", "property": "surface energy and band edges", "of": {"face": "(0 1 0)", "terminations": ["La2O3, with 2 O at 1.63 Å beneath it as cut", "2 O, with LaMo at 0.30 Å beneath it as cut"]}, "method": {"name": "r²SCAN+U (U = 2.7 eV on Mo) on a slab", "program": "dft"}, "notes": ["Those differ slightly, which adds to the error of any difference between the runs, and can by itself fail a check.", "The slab's two sides differ, so its energy and stress are their means, and any pair of numbers is in the order of the terminations.", "In the slab, the orbitals that have a U started from the crystal's own filling. The free atoms were slightly shaken. The outer ions' other fillings weren't searched, and one may lie lower.", "The slab is bare and stoichiometric. A learned potential (PET-OMat) chose its cut and starting positions, from which r²SCAN+U relaxed it, with its middle held.", "The remaining notes are on the crystal's structure and ground state.", "The gap in r²SCAN+U may be too narrow, but a U on Mo or W can also open a gap in a crystal that is really a metal.", "r²SCAN+U can choose the wrong magnetic order, or give one to a crystal that really has none.", "A U can give moments to a compound with one d electron that really has none, as it does the metal SrVO₃, and VO₂, whose ions really pair.", "With a U, an order of the d orbitals can distort a crystal far more than it really does."], "caution": "Some of these results are doubtful; see the notes after them.", "structure": {"cell": {"a": 11.149, "b": 7.716, "c": 7.625}, "sites": [["La", "2a", 0, 0.2414, 0], ["La", "2a", 0, 0.7419, 0.0624], ["La", "4b", 0.2216, 0.499, 0.73], ["La", "4b", 0.2244, 0.9982, 0.3407], ["Mo", "2a", 0, 0.2534, 0.5319], ["Mo", "2a", 0, 0.7527, 0.5366], ["O", "2a", 0, 0.0043, 0.4631], ["O", "2a", 0, 0.5037, 0.6081], ["O", "4b", 0.12, 0.7139, 0.344], ["O", "4b", 0.1214, 0.2148, 0.7324], ["O", "4b", 0.1259, 0.7906, 0.7065], ["O", "4b", 0.1311, 0.4956, 0.0109], ["O", "4b", 0.1316, 0.9974, 0.0641], ["O", "4b", 0.1336, 0.2922, 0.3842]], "relaxed_in": "r²SCAN+U (U = 2.7 eV on Mo)", "starting_structure": "a calculated one from the Materials Project", "slab": {"atoms": 88, "thickness_A": 15.4, "surface_cell": {"a": 7.62, "b": 11.15, "gamma": 90.0}}}, "values": {"mean_surface_energy_J_per_m2": null, "ionisation_energy_eV": null, "electron_affinity_eV": null}, "ground_state": {"method": "r²SCAN+U", "program": "dft", "energy_above_hull_meV_per_atom": 6, "magnetic_order": "ferromagnetic", "kind_of_order_is_decided_in_this_method": false}, "notes_on_the_results": {"notes": ["The slab, or the cell that it's set against, may not have kept the crystal's state of spins and orbitals. So its figures are unreliable, and none is given as a value.", "The cut breaks 14.1 La–O (2.43 to 2.57 Å) and 2.4 Mo–O (2.00 to 2.02 Å) bonds per nm², besides 2.4 La–O (3.23 Å) contacts, for the two new faces together.", "The remaining notes are on the crystal's structure and ground state.", "The crystal's relaxation began in space group Pnma with 44 atoms in the primitive cell, and didn't keep that symmetry.", "The crystal lies 6 meV per atom above another structure of this formula, one from the Materials Project in space group P2_12_12_1.", "The magnetic order is undecided, since the lowest states are too close to rank with confidence.", "The gap depends on the order: in r²SCAN+U and on the same k-points, another state, with opposed spins and no net moment, has a gap that is 0.10 eV wider."], "on_the_method": {"known_error": "None applies, since it gives no value."}}, "run_times": {"this_property": ["The learned potential PET-OMat, first guess at the structure, which DFT may not use (44 atoms): 17 s on 4 vCPUs (AMD EPYC).", "The learned potential PET-OMat, screening and relaxations of candidate slabs, 4 runs: from 5.2 min (at most 96 atoms, 1 face) to 20 min (at most 200 atoms, 7 faces) on 16 vCPUs (Intel Xeon), summing to 48 min.", "r²SCAN+U single point, 4 runs (132 atoms, spin-polarised, cell with vacuum): from 28 min (6 k-points) to 4.3 h (28 k-points) on 32 vCPUs, summing to 7.3 h.", "r²SCAN+U single point, 18 runs (spin-polarised): from 33 s (44 atoms, 24 k-points) to 12 min (132 atoms, 6 k-points, cell with vacuum) on 16 vCPUs (AMD EPYC), summing to 86 min.", "r²SCAN+U relaxation in a fixed cell, 10 runs (spin-polarised): from 4.3 min (44 atoms, 24 k-points, 13 steps) to 25 min (88 atoms, 6 k-points, cell with vacuum, 16 steps) on 16 vCPUs (AMD EPYC), summing to 2.0 h.", "r²SCAN+U relaxation in a fixed cell (132 atoms, 6 k-points, spin-polarised, cell with vacuum, 9 steps): 10 min on 32 vCPUs (AMD EPYC).", "r²SCAN+U single point with band energies, 2 runs (spin-polarised): 34 s (44 atoms, 18 k-points, bands at 1 k-point) and 16 min (132 atoms, 12 k-points, bands at 17 k-points, cell with vacuum) on 16 vCPUs (AMD EPYC).", "HSE06 single point with band energies (44 atoms, 18 k-points, bands at 2 k-points, spin-polarised): 3.2 min on 32 vCPUs (AMD EPYC).", "PBEsol+U single point, 2 runs (44 atoms, 4 k-points, spin-polarised): 26 to 30 s each on 4 vCPUs.", "PBEsol+U search for the lowest filling of the orbitals (44 atoms, 4 k-points, spin-polarised, light settings): 11 min on 4 vCPUs (AMD EPYC).", "HSE06 single point with band energies (44 atoms, 18 k-points, bands at 2 k-points, spin-polarised): 17 min on 32 vCPUs (AMD EPYC).", "Together these used 322 vCPU-hours.", "These runs were for 7 cuts of its faces together."]}}